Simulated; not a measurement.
{"formula": "Na5AgCl6", "space_group": "C2/m", "property": "Bader charges", "method": {"name": "r²SCAN, with Bader's analysis of the density", "program": "our DFT code", "known_error": "In our tests on over 100 crystals, our DFT code's and VASP's mean charges of an element differed by 0.01 e in the median, and by about 0.3 e at most, in perchlorates, where our DFT code's match a calculation with all the electrons."}, "notes": ["A Bader charge is not an oxidation state: in a salt it's usually smaller, and in an alloy it also counts how the atoms share the space.", "Our own script averages the atoms' charges, and gives any maximum of the density on a bond between two like atoms of a non-metal or metalloid to those atoms.", "The remaining notes are on the crystal's structure and ground state.", "r²SCAN puts Cu's and Ag's filled d levels too high, so such a compound's gap is typically 1 to 2 eV too narrow, and can close."], "structure": {"cell": {"a": 6.855, "b": 11.873, "c": 6.853, "beta": 109.46}, "sites": [["Na", "2a", 0, 0, 0], ["Na", "4g", 0, 0.3348, 0], ["Na", "4h", 0, 0.167, 0.5], ["Ag", "2d", 0, 0.5, 0.5], ["Cl", "4i", 0.25, 0, 0.749], ["Cl", "8j", 0.25, 0.3335, 0.7502]], "relaxed_in": "r²SCAN", "starting_structure": "a calculated one from the Alexandria database"}, "values": {"mean_charges_e": {"Na": 0.88, "Ag": 0.61, "Cl": -0.84}, "mean_basin_volumes_Å3": {"Na": 9.1, "Ag": 20.0, "Cl": 32.9}}, "ground_state": {"method": "r²SCAN", "program": "our DFT code", "energy_above_hull_meV_per_atom": 3, "magnetic_order": "none"}, "run_times": {"this_property": ["Our DFT code, r²SCAN single point with Bader charges (12 atoms, 160 k-points): 17 s on 4 vCPUs (AMD EPYC)."]}}